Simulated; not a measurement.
{"formula": "Rb2TlMo3F12", "space_group": "C2/m", "property": "magnetic ground state among collinear orders", "method": {"name": "r²SCAN+U (U = 2.7 eV on Mo)", "program": "dft", "known_error": "On oxides and halides with a U in our tests, it told rightly whether a magnet has a net moment or is an antiferromagnet in 158 of 184, missed measured ordered moments by 0.3 μB on average, and gave an order to 10 of 11 that really have none. Its competing phases and elements may have used any of our builds. Put on one zero, their energies agreed within 0.13 meV per atom in nine of ten, but about one magnetic run in fifty ended in another state."}, "notes": ["The moments are spins alone, and a site's is that within a sphere whose radius is about 0.4 of its atom's shortest bond. That holds only a third to three quarters of a 4d or 5d ion's spin.", "A label such as Mo2 counts that element's sites, in the structure's order.", "The values with spin–orbit coupling rest on a further run, with no atom moved and the spins started along c. All the others leave it out.", "The gap in r²SCAN+U may be too narrow, but a U on Mo or W can also open a gap in a crystal that is really a metal."], "caution": "Some of these results are doubtful; see the notes after them.", "values": {"magnetic_order": "ferrimagnetic", "kind_of_order_is_decided_in_this_method": false, "net_moment_μB_per_formula_unit": 3.0, "magnetisation_T": 0.1, "site_moments_μB": {"Mo2": 1.71, "Mo1": -1.67, "F2": 0.05, "F1": -0.05, "F4": 0.04}, "with_spin_orbit": {"sizes_of_spin_moments_μB": {"Mo": 1.7}, "net_spin_moment_μB_per_formula_unit": 3.0}, "without_it_on_the_same_k_points": {"sizes_of_spin_moments_μB": {"Mo": 1.7}, "net_spin_moment_μB_per_formula_unit": 3.0}, "list_of_orders": [{"order": "spins opposed in none of the Mo2–Mo2 pairs at 3.88 Å, all of the Mo1–Mo2 pairs at 3.88 Å, none of the Mo2–Mo2 pairs at 6.73 Å and none of the Mo1–Mo2 pairs at 6.80 Å", "energy_meV_per_magnetic_atom": -1.8}, {"order": "the ground state's order (spins opposed in none of the Mo2–Mo2 pairs at 3.88 Å, all of the Mo1–Mo2 pairs at 3.88 Å, none of the Mo2–Mo2 pairs at 6.73 Å and all of the Mo1–Mo2 pairs at 6.80 Å)", "energy_meV_per_magnetic_atom": -1.8}, {"order": "spins opposed in half of the Mo2–Mo2 pairs at 3.88 Å, 3/4 of the Mo1–Mo2 pairs at 3.88 Å, half of the Mo2–Mo2 pairs at 6.73 Å and 3/4 of the Mo1–Mo2 pairs at 6.80 Å", "energy_meV_per_magnetic_atom": -1.4}, {"order": "spins opposed in all of the Mo2–Mo2 pairs at 3.88 Å, half of the Mo1–Mo2 pairs at 3.88 Å, all of the Mo2–Mo2 pairs at 6.73 Å and half of the Mo1–Mo2 pairs at 6.80 Å", "energy_meV_per_magnetic_atom": -1.0}, {"order": "parallel spins", "energy_meV_per_magnetic_atom": 0}]}, "structure": {"cell": {"a": 13.451, "b": 7.754, "c": 7.516, "beta": 120.04}, "sites": [["Rb", "4i", 0.3387, 0, 0.0933], ["Tl", "2a", 0, 0, 0], ["Mo", "2c", 0, 0, 0.5], ["Mo", "4f", 0.25, 0.25, 0.5], ["F", "4i", 0.1235, 0, 0.7977], ["F", "4i", 0.3126, 0, 0.5763], ["F", "8j", 0.0822, 0.1897, 0.424], ["F", "8j", 0.2011, 0.2141, 0.1987]], "relaxed_in": "r²SCAN+U (U = 2.7 eV on Mo)", "starting_structure": "a calculated one from the Alexandria database"}, "ground_state": {"method": "r²SCAN+U", "program": "dft", "energy_above_hull_meV_per_atom": 16}, "notes_on_the_results": {"notes": ["By their coarse meshes of k-points, the list's energies can be several meV off.", "The crystal's relaxation began in space group R-3m with 18 atoms in the primitive cell, and didn't keep that symmetry.", "The magnetic order is undecided, since the lowest states are too close to rank with confidence. One of them has opposed spins and no net moment, and the values are for another. Spins are opposed in all of the Mo1–Mo2 pairs at 3.88 Å.", "This is the lowest state found from 20 collinear starts. The list's distances and energies, per Mo, are from rougher runs with fewer k-points, on one structure close to the final one. With the two compared states relaxed and with the full k-points, this state lies 0.8 meV per Mo below parallel spins. In the rougher runs, an opposed order at −1.4 meV per Mo has a gap in r²SCAN+U that is 0.39 eV wider than parallel spins'. With the full k-points, and relaxed, the order of another kind that might have come closest (at −1.8 in the rougher runs) lies within 0.1 meV per Mo of this state. The list leaves out further states, from −1.0 up.", "Parallel spins gain 25 meV per Mo by a distortion that changes the crystal's symmetry, to which an opposed order led, and the comparison allows for that."]}}